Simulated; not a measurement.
{"formula": "Cs2CuBr4", "space_group": "Pnma", "property": "band gap", "method": {"name": "HSE06, without phonons or spin–orbit coupling", "program": "dft", "known_error": "In our tests on 44 magnetic insulators of 3d metals, HSE06 missed the measured gap, mostly an edge of absorption, by 0.7 eV on average, and was usually too wide."}, "notes": ["Whether the gap is direct is judged in the zone of the magnetic cell, which is twice as large as the crystal's primitive cell and folds its bands.", "The remaining notes are on the crystal's structure and ground state.", "r²SCAN+rVV10 can choose the wrong magnetic order, or give one to a crystal that really has none."], "structure": {"cell": {"a": 10.092, "b": 7.846, "c": 12.761}, "sites": [["Cs", "4c", 0.0069, 0.25, 0.1658], ["Cs", "4c", 0.1267, 0.25, 0.6077], ["Cu", "4c", 0.2299, 0.25, 0.9197], ["Br", "4c", -0.0023, 0.25, 0.8799], ["Br", "4c", 0.3474, 0.25, 0.0816], ["Br", "8d", 0.203, 0.0183, 0.3554]], "relaxed_in": "r²SCAN+rVV10", "starting_structure": "a measured one from the Crystallography Open Database"}, "values": {"band_gap_eV": 1.92, "gap_type": "direct", "least_direct_gap_eV": 1.92, "sizes_of_the_largest_moments_within_atomic_spheres_μB": {"Cu": 0.6}}, "ground_state": {"method": "r²SCAN+rVV10", "program": "dft", "energy_above_hull_meV_per_atom": 11, "band_gap_eV": 0.55, "magnetic_order": "antiferromagnetic"}, "run_times": {"this_property": ["HSE06 single point with band energies (56 atoms, 2 k-points, bands at 1 k-point, spin-polarised): 1.8 min on 32 vCPUs (AMD EPYC)."]}}